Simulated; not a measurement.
{"formula": "ScFeNiAl", "space_group": "F-43m", "property": "magnetic ground state among collinear orders", "method": {"name": "r²SCAN", "program": "dft", "known_error": "On metals of V to Ni other than oxides and halides in our tests, it told rightly whether a magnet has a net moment or is an antiferromagnet in 82 of 96, made strong magnets' net moments 14% too large on average, and gave moments to 13 of 22 that have no magnetic order. Its competing phases and elements may have used any of our builds. Put on one zero, their energies agreed within 0.13 meV per atom in nine of ten, but about one magnetic run in fifty ended in another state."}, "notes": ["The moments are spins alone, and a site's is that within a sphere whose radius is about 0.4 of its atom's shortest bond.", "r²SCAN puts the magnetic metals Cr, Fe and Co too low in energy beside many of their compounds, so one that has been made can seem unstable, most of all where that element is among its competing phases.", "Plain r²SCAN's moments in the antiferromagnetic metals that we tested were about right where the measured ones are large, but 1 to 2 μB too high where those are about 2 μB or less. Plain r²SCAN also gives moments, small or large, to many metals that have no magnetic order."], "caution": "Some of these results are doubtful; see the notes after them.", "values": {"magnetic_order": "antiferromagnetic", "kind_of_order_is_decided_in_this_method": true, "net_moment_μB_per_formula_unit": 0.0, "site_moments_μB": {"Fe": [2.33, -2.33]}, "list_of_orders": [{"order": "the ground state's order (spins opposed in 2/3 of the Fe–Fe pairs at 4.30 Å and 1/3 at 6.08 Å)", "energy_meV_per_magnetic_atom": -206}, {"order": "spins opposed in 2/3 of the Fe–Fe pairs at 4.30 Å and none at 6.08 Å", "energy_meV_per_magnetic_atom": -195}, {"order": "spins opposed in half of the Fe–Fe pairs at 4.30 Å and all at 6.08 Å (1.6 μB on Fe)", "energy_meV_per_magnetic_atom": -126}, {"order": "parallel spins", "energy_meV_per_magnetic_atom": 0}]}, "structure": {"cell": {"a": 6.076}, "sites": [["Sc", "4a", 0, 0, 0], ["Fe", "4c", 0.25, 0.25, 0.25], ["Ni", "4d", 0.75, 0.75, 0.75], ["Al", "4b", 0.5, 0.5, 0.5]], "relaxed_in": "r²SCAN", "starting_structure": "a calculated one from the Open Quantum Materials Database"}, "ground_state": {"method": "r²SCAN", "program": "dft", "energy_above_hull_meV_per_atom": 148}, "notes_on_the_results": {"notes": ["By their coarse meshes of k-points, the list's energies can be several meV off.", "Spins are opposed in 2/3 of the Fe–Fe pairs at 4.30 Å and in 1/3 at 6.08 Å.", "This is the lowest state found from 15 collinear starts. The list's distances and energies, per Fe, are from rougher runs with fewer k-points, on one structure close to the final one. With the two compared states relaxed and with the full k-points, this state lies 96 meV per Fe below the state with weak moments.", "In its magnetic order, a distortion strains the crystal by up to 1.7%, which is averaged out in the structure that is given."]}}